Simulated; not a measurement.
{"step": "ScCl2* + H* → ScCl* + HCl*", "face": "Al₃Sc(111)", "about": "Part of a network of reactions for the thermal atomic layer deposition of Al3Sc on itself. The slab was cut from the crystal at rev-vdW-DF2's lattice (a = 4.094 Å), and is 7.3 Å thick, with its lowest 50% of atoms held and Al and Sc outermost. In rev-vdW-DF2 it had the lowest surface energy of 9 endings of 5 low-index faces that aren't polar, each in its smallest cell, at chemical potentials midway between those of the film's equilibria with its two neighbouring solids. In rev-vdW-DF2's tests of this slab with Cl, CO and an adatom, a finer k-mesh than the energies' moved an energy of adsorption by up to 0.03 eV (2.3%), a wider cell (where the site was the same) by 0.04 eV (2.8%), and more held layers by 0.11 eV (7.6%), where the percentages are of those energies' mean size.", "method": "Plane-wave PAW DFT in our DFT code. rev-vdW-DF2 made the structures and vibrations, from starts that learned potentials proposed, and r²SCAN+rVV10, optB88-vdW and RPBE are single points on those structures. optB88-vdW is close kin to rev-vdW-DF2, so their agreement shows little, and RPBE has no dispersion, so it binds large fragments too weakly. A star marks what is adsorbed. Each fragment is alone in its cell on a clean face, where a film that grows is crowded and rough. Energies are electronic, with no zero-point energy unless they say so. The slab is Al48Sc16, with its lowest 32 atoms held, in a cell of 1.16 nm² by 25 Å, with a dipole correction. Its k-mesh is 2×2 shifted for structures and 3×3 shifted for energies, which are extrapolated from a Gaussian smearing of 0.2 eV. Each energy had a search for lower electronic states. rev-vdW-DF2's also tested for a magnet, and the other methods have spin only where it found one. Wavenumbers are with the slab held still, so by the reduced mass the stretch of a bond to one of its atoms is too low, by up to about half where that atom is much the lighter. Reactants and products are each at their lowest found, and apart, from runs that aren't among those timed here. Atoms count as bonded within 1.22 times the sum of their covalent radii plus 0.1 Å, and hollows of different stacking aren't told apart.", "search": "The learned potential PET-MAD began 36 scans and 80 guesses with the bonds half made, and refined the lowest, which it also tried at 24 other places. Another learned potential climbed from 32 copies of the lowest tops. DFT tried 2 of the lowest paths, and a lower one may exist. Moves between sites and conformers are taken to be faster than the step. One calculator jumped between all these structures, which is the likely cause of any warning on its trajectory's energy.", "known_errors": ["Against 15 barriers of small molecules on Ru, Rh, Ir and NiAl, derived from measurements (three are those of functionals that match molecular beams, one of them RPBE), the mean absolute error was 0.41 eV (46% of the mean size) in rev-vdW-DF2, 0.50 (55%) in r²SCAN+rVV10, 0.35 (39%) in optB88-vdW and 0.16 (18%) in RPBE. On average rev-vdW-DF2 put the 7 from the gas 0.56 eV (77%) too low, the 5 splittings on the surface 0.29 eV (31%) too low and the 3 recombinations 0.28 eV (22%) too high. In rev-vdW-DF2, 29 differences between them of over 0.2 eV (0.87 on average) were 58% off, and 86% had the right sign. So rev-vdW-DF2 missed our pass mark (0.2 eV and 25%, with differences under 50% off and 85% right in sign). RPBE met it. Trends between faces are barely tested. No measured case had a halogen, a precursor or a large ligand, or was on Mo or a silicide.", "In all 26 whole reactions that were checked against tabulated enthalpies (of metal halides, carbonyls and RuO₄), all four methods put the way from the gaseous precursor to the film too far uphill, by a mean 1.6 to 1.9 eV a molecule (47% to 57% of the mean size). Their spread doesn't show this error, and how it's shared among the steps is unknown.", "A random 162 steps were searched again on PET-MAD alone, about three times as hard and from another seed. In rev-vdW-DF2 its top was over 0.1 eV lower (about 14% of a typical barrier) in 24, and that much higher in 11. Only 10 of the lower ones were converged saddles that lead to the products, and those were at most 0.5 eV lower.", "As a test of the program alone, VASP made r²SCAN+rVV10 single points on the same structures for 1099 steps of smaller fragments without spin. Its barriers differed from our DFT code's by a mean 0.004 eV (0.6% of their mean size), and by at most 0.03."], "outcome": "On the lowest proposed path DFT couldn't converge this step's saddle, so the barrier is only an estimate, which may be too high or too low. The top is no stationary point: DFT relaxed it with its reacting coordinates held where PET-MAD's path was highest, and with springs on any other bond within the adsorbate that was about to part. ", "reaction_energy_eV": {"rev-vdW-DF2": 2.67, "r²SCAN+rVV10": 2.82, "optB88-vdW": 2.76, "RPBE": 2.52, "range": "0.30 eV, 11% of their mean size (0.15 eV without RPBE)", "signs": "agree"}, "in_rev-vdW-DF2": {"apart": {"ScCl2*": "Sc to 3 Al and 2 Sc; Cl to 1 Sc (×2)", "H*": "H to 2 Al and 1 Sc", "ScCl*": "Sc to 3 Al and 1 Sc; Cl to 1 Sc", "HCl*": "Cl to 1 Sc"}, "at_the_top": {"bonds_to_the_slab_Å": {"Sc1–Al(s)": [2.72, 2.72, 2.98], "Sc1–Sc(s)": [3.41], "Cl2–Sc(s)": [2.68]}, "own_bonds_Å": {"Sc1–Cl2": 2.39, "Cl3–H4": 1.31}, "bader_charge_e": 0.4, "bader_charges_e": {"Sc1": 1.24, "Cl2": -0.73, "Cl3": -0.34, "H4": 0.23}, "work_function_eV": {"clean": 4.43, "with_it": 4.23}, "d_band_centre_of_the_bonded_atoms_when_clean_eV": 1.95, "largest_move_of_a_slab_atom_Å": 0.24, "wavenumbers_cm-1": "119i 20i 23 42 61 79 122 130 192 222 320 2519", "structure_Å": "Sc1 0.00 0.00 2.01; Cl2 -0.02 -2.30 2.67; Cl3 -5.43 3.55 3.67; H4 -5.05 3.43 2.42; Sc(s) -0.01 -2.77 0.03; Al(s) -0.01 2.19 0.00; Al(s) 1.55 -0.35 -0.20; Al(s) -1.56 -0.34 -0.19"}}, "run_times": ["a search for a fragment's poses with the learned potential PET-MAD (67 atoms): 365 s on 16 vCPUs (AMD EPYC).", "a search for a step's saddles with the learned potential PET-MAD (68 atoms): 2,237 s on 16 vCPUs (AMD EPYC).", "rev-vdW-DF2 search for a saddle and its ends in our DFT code, with the learned potential PET-MAD choosing the steps, 2 runs (68 atoms): 821 to 2,389 s each on 16 vCPUs (AMD EPYC).", "rev-vdW-DF2 relaxation of a slab in our DFT code (64 atoms): 17 s on 16 vCPUs (AMD EPYC).", "rev-vdW-DF2 single point on a slab in our DFT code, with a search for lower electronic states, 3 runs (64 to 68 atoms): 14 to 190 s each on 16 vCPUs (AMD EPYC).", "r²SCAN+rVV10 single point on a slab in our DFT code, with a search for lower electronic states, 2 runs (64 to 68 atoms): 59 to 128 s each on 16 vCPUs (AMD EPYC).", "optB88-vdW single point on a slab in our DFT code, with a search for lower electronic states, 2 runs (64 to 68 atoms): 23 to 40 s each on 16 vCPUs (AMD EPYC).", "RPBE single point on a slab in our DFT code, with a search for lower electronic states, 2 runs (64 to 68 atoms): 12 to 23 s each on 16 vCPUs (AMD EPYC).", "searches for saddles and their ends with a learned potential, and not DFT (68 atoms): 38 s on one shared H100.", "rev-vdW-DF2 force constants of an adsorbate by finite differences in our DFT code (68 atoms): 259 s on 16 vCPUs (AMD EPYC)."]}